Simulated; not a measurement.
{"formula": "Ca2ZrRh4As3", "space_group": "P-4m2", "property": "electric field gradients and quadrupole couplings", "method": {"name": "r²SCAN", "program": "dft", "known_error": "In our tests on 74 crystals, 83 quadrupole couplings of various elements lay typically 10% from the measured ones, and within 25% four times in five, though small ones can be far off."}, "notes": ["The gradients are for atoms at rest. Vzz is the tensor's principal value of largest size. A coupling is the size of eQVzz/h, for the isotope's tabulated quadrupole moment Q (Stone, IAEA, INDC(NDS)-0833, 2021). A site's number counts its element's sites in the structure's order."], "caution": "Some of these results are doubtful; see the notes after them.", "structure": {"cell": {"a": 4.079, "c": 11.018}, "sites": [["Ca", "2g", 0, 0.5, 0.269], ["Zr", "1a", 0, 0, 0], ["Rh", "1c", 0.5, 0.5, 0.5], ["Rh", "1d", 0, 0, 0.5], ["Rh", "2g", 0, 0.5, 0.8513], ["As", "1b", 0.5, 0.5, 0], ["As", "2g", 0, 0.5, 0.631]], "relaxed_in": "r²SCAN", "starting_structure": "a calculated one from the Alexandria database"}, "values": {"sites": {"Ca": {"Vzz_1e21_V_per_m2": -0.62, "asymmetry": 0.36, "isotope": "43Ca", "quadrupole_coupling_size_MHz": 0.614, "highest_NQR_line_MHz": 0.13}, "Zr": {"Vzz_1e21_V_per_m2": 3.63, "asymmetry": 0.0, "isotope": "91Zr", "quadrupole_coupling_size_MHz": 15.5, "highest_NQR_line_MHz": 4.64}, "Rh1": {"Vzz_1e21_V_per_m2": -2.79, "asymmetry": 0.0}, "Rh2": {"Vzz_1e21_V_per_m2": 0.82, "asymmetry": 0.0}, "Rh3": {"Vzz_1e21_V_per_m2": 16.3, "asymmetry": 0.13}, "As1": {"Vzz_1e21_V_per_m2": 10.5, "asymmetry": 0.0, "Vzz_axis": "along c", "isotope": "75As", "quadrupole_coupling_size_MHz": 79.2, "highest_NQR_line_MHz": 39.6}, "As2": {"Vzz_1e21_V_per_m2": -7.58, "asymmetry": 0.33, "Vzz_axis": "along c (towards a neighbouring Rh)", "isotope": "75As", "quadrupole_coupling_size_MHz": 57.0, "highest_NQR_line_MHz": 29.0}}}, "ground_state": {"method": "r²SCAN", "program": "dft", "energy_above_hull_meV_per_atom": 67, "magnetic_order": "none"}, "notes_on_the_results": {"notes": ["By Löwdin's projections, As1's p orbital along the axis of Vzz holds 1.21 electrons, and the two across it 1.29 each on average; As2's p orbital along the axis of Vzz holds 1.26 electrons, and the two across it 1.20 each on average. These counts move charge from anions to cations, so they compare only between sites with like neighbours, and to about 0.03 electron. In our tests an imbalance of under 0.2 electron followed the gradient poorly.", "At Ca, Zr, Rh1, Rh2 and Rh3, a coarser mesh of k-points may change the gradient by up to a quarter, or by 0.04 × 10²¹ V/m² where it is small."]}, "run_times": {"this_property": ["r²SCAN single point with electric field gradients (10 atoms, 2,250 k-points): 31 s on 16 vCPUs (AMD EPYC).", "r²SCAN single point with electric field gradients (10 atoms, 968 k-points): 53 s on 4 vCPUs (AMD EPYC).", "r²SCAN single point (10 atoms, 486 k-points): 50 s on 4 vCPUs (AMD EPYC).", "Together these used 15 vCPU-minutes."]}}